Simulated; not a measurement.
{"formula": "Rb2LaBiTe4", "space_group": "P2/m", "property": "spin–orbit splittings at the band edges", "method": {"name": "r²SCAN with spin–orbit coupling", "program": "dft", "known_error": "In our tests on 11 semiconductors with no atom heavier than tellurium, r²SCAN's split-off energies were typically 5% under the measured ones (in Carrier and Wei, arXiv:cond-mat/0403409), while its gaps are usually too narrow, and its spin splittings have had only one test against measurement (Sakano et al., arXiv:1205.3005)."}, "notes": ["The bands, and so the gap, were made self-consistent with spin–orbit coupling, with no atom moved.", "The crystal has an inversion, which with time reversal keeps every level twofold, so no band's spins are split.", "Coordinates of k are in the reciprocal axes of the conventional cell.", "The remaining notes are on the crystal's structure and ground state.", "Without spin–orbit coupling, the gap in r²SCAN+rVV10 of a compound of Pb, Bi or Po can be far wider than the real one, as it is in PbTe and Bi₂Te₃.", "With spin–orbit coupling a gap in r²SCAN+rVV10 is usually too narrow, so it needn't be nearer the real one than the gap without."], "caution": "Some of these results are doubtful; see the notes after them.", "structure": {"cell": {"a": 8.052, "b": 4.64, "c": 8.858, "beta": 107.61}, "sites": [["Rb", "1a", 0, 0, 0], ["Rb", "1e", 0.5, 0.5, 0], ["La", "1f", 0, 0.5, 0.5], ["Bi", "1g", 0.5, 0, 0.5], ["Te", "2m", 0.242, 0, 0.7092], ["Te", "2n", 0.2703, 0.5, 0.2935]], "relaxed_in": "r²SCAN+rVV10", "starting_structure": "a calculated one from the Alexandria database"}, "values": {"r²SCAN_gap_without_the_coupling_eV": 1.8, "r²SCAN_gap_with_the_coupling_eV": 1.17, "valence_top_at": "Γ", "conduction_bottom_at": "zone-boundary point k = (0.5, 0, 0)", "valence_spin_splitting_meV": 0, "valence_spin_splitting_coefficient_α_eV_Å": 0, "conduction_spin_splitting_meV": 0, "conduction_spin_splitting_coefficient_α_eV_Å": 0}, "ground_state": {"method": "r²SCAN+rVV10", "program": "dft", "energy_above_hull_meV_per_atom": 11, "magnetic_order": "none"}, "notes_on_the_results": {"notes": ["Without the coupling, the valence edge at Γ has three levels within 269 meV. With it, the second pair of levels there lies 171 meV lower than the first, and the third 557 meV lower. The closest fit to one threefold level has a split-off energy of 423 meV. That doesn't count as a value, since without the coupling another level lies only 223 meV beyond them, and may be among those pairs.", "Without the coupling, the conduction edge isn't a threefold level that lies clear of the other bands, so it gets no split-off energy."]}, "run_times": {"this_property": ["r²SCAN single point, 2 runs (8 atoms): 5 s (32 k-points) and 10 s (140 k-points) on 4 vCPUs (AMD EPYC).", "r²SCAN single point with band energies (8 atoms, 32 k-points, bands at 88 k-points): 9 s on 16 vCPUs (Intel Xeon).", "r²SCAN single point with band energies (8 atoms, 32 k-points, bands at 37 k-points): 9 s on 4 vCPUs (AMD EPYC).", "r²SCAN+SOC single point with band energies (8 atoms, 32 k-points, with a search for the band edges over many further k-points): 18 s on 16 vCPUs (Intel Xeon).", "Together these used 8.8 vCPU-minutes."]}}